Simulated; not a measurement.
{"formula": "Ge3TeSe2", "space_group": "P3m1", "property": "point defect", "of": {"defect": "N on Te's site"}, "method": {"name": "r²SCAN+rVV10 supercell at one k-point, searched from several starting structures in PBEsol, corrected for its size, and set against HSE06's band edges", "program": "VASP 6.6.1, with our DFT code for the band edges and the permittivity, and pydefect 0.10.1 for the correction", "known_error": "Twenty-four acceptors' levels were 0.26 eV from measured ones on average, and mostly too deep; formation energies were 0.5 eV off for Schottky and Frenkel pairs, nearly all in halides, and a like calculation of neutral oxygen vacancies was 0.8 eV off."}, "notes": ["Charges from +1 to −1 were calculated, in a supercell of 54 atoms whose images lie 12.0 Å apart. There, at one mean-value k-point, away from Γ, VASP relaxed eight defect structures with PBEsol, and then, with r²SCAN+rVV10, the best at each charge that the defect held. A relaxation stops, often at its first step in the second functional, once it is predicted to gain under 4 meV more in the first or 8 meV in the second, and that gain is counted. One that runs out of steps may have up to 50 meV left. The size correction (after Kumagai and Oba) uses a static permittivity of 35 to 99 by axis.", "Only the nearest neighbours are listed, so longer bonds may be left out.", "The remaining notes are on the crystal's structure and ground state.", "Without spin–orbit coupling, a narrow gap in r²SCAN+rVV10 of a compound of Sb, Te, Hg or Tl can be too wide as well as too narrow.", "With spin–orbit coupling a gap in r²SCAN+rVV10 is usually too narrow, so it needn't be nearer the real one than the gap without."], "caution": "Some of these results are doubtful; see the notes after them.", "structure": {"cell": {"a": 4.007, "c": 10.456}, "sites": [["Ge", "1a", 0, 0, 0], ["Ge", "1b", "1/3", "2/3", 0.323], ["Ge", "1c", "2/3", "1/3", 0.6801], ["Te", "1a", 0, 0, 0.4702], ["Se", "1b", "1/3", "2/3", 0.8038], ["Se", "1c", "2/3", "1/3", 0.1246]], "relaxed_in": "r²SCAN+rVV10", "starting_structure": "a calculated one from the Open Quantum Materials Database"}, "values": {"host_band_gap_eV": 0.69, "stable_charges": [0, -1], "transition_levels": [{"charges": "0/-1", "above_valence_band_eV": 0.0, "below_conduction_band_eV": 0.69, "kind": "shallow acceptor"}], "formation_energy_with_fermi_level_at_valence_band_top_eV": {"0": 1.94, "-1": 1.94}, "formation_energy_with_fermi_level_in_mid_gap_eV": 1.59, "growth_for_these_energies": {"favours_the_defect": "most", "chemical_potentials_from_elements_at_0_K_eV": {"N": -1.03, "Te": -0.14}, "in_equilibrium_with": ["the phases into which the crystal would decompose, in its place", "elemental Ge", "N₂ gas at 1000 K and 1 bar", "solid GeTe from Alexandria"]}}, "ground_state": {"method": "r²SCAN+rVV10", "program": "our DFT code", "energy_above_hull_meV_per_atom": 55, "magnetic_order": "none"}, "notes_on_the_results": {"notes": ["Aligned by the mean electrostatic potential, HSE06's valence-band top lies 0.06 eV below r²SCAN+rVV10's, and its conduction-band bottom 0.09 eV above r²SCAN+rVV10's, whose gap is 0.54 eV with the supercell's settings. These values leave out spin–orbit coupling, which narrows the ground state's gap by 0.12 eV. Unless it is said below, a deep level stays put while those edges move, so its depth changes by that edge's shift.", "The level (0/−1) is shallow: no deeper state of its hole was found by a search that began in PBEsol, and a hydrogen-like model with a calculated band mass of 0.31 free-electron masses binds it by under 0.01 eV.", "At a charge of −1, it has 3 Ge at 1.94 Å, where Te had 6 Ge at 2.78 to 3.19 Å (of which 3 Ge are now 3.83 Å away), and lies 0.8 Å off the site.", "These energies put the crystal 55 meV per atom above its competing phases of other formulas, so it is taken as level with them, which narrows the chemical potentials' range or fixes them.", "N₂ is taken as no richer than at 1000 K and 1 bar, and all else is at 0 K. No growth is in equilibrium with so unstable a crystal. Its own atoms' chemical potentials are on average 0.06 eV higher than those that are used, and one element's may be many times that, which would shift the formation energies, but not the levels."]}, "run_times": {"this_property": ["Our DFT code, r²SCAN single point, 2 runs (6 atoms): 5 s (72 k-points) and 8 s (243 k-points) on 4 vCPUs.", "Our DFT code, r²SCAN single point with band energies (6 atoms, 192 k-points, bands at 124 k-points): 11 s on 16 vCPUs (Intel Xeon).", "Our DFT code, r²SCAN single point with band energies, 2 runs (6 atoms, 192 k-points): 6 s (bands at 15 k-points) and 14 s (bands at 39 k-points) on 4 vCPUs.", "Our DFT code, HSE06 single point with band energies, 2 runs (6 atoms, 144 k-points): 58 s (bands at 1 k-point) and 1.9 min (bands at 5 k-points) on 16 vCPUs.", "Our DFT code, r²SCAN single point with band energies (6 atoms, 144 k-points, bands at 4 k-points): 9 s on 4 vCPUs (Intel Xeon Platinum 8488C).", "Our DFT code, r²SCAN DFPT Γ-point phonons, permittivity and Born charges with their ground state (6 atoms, 243 k-points, 1,125-point k-mesh for the density and further k-points of its own for the field's response): 12 min on 4 vCPUs (Intel Xeon Platinum 8488C).", "pydefect, finite-size charge corrections, 7 runs: 2 to 3 s each on 4 vCPUs (AMD EPYC), summing to 20 s.", "Its runs, timed or not, include those on the perfect crystal, and any on an element, but not those behind its hull of competing phases."]}}